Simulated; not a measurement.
{"property": "how strain changes a point defect's energies", "host": "bcc Ta", "formula": "Ta", "defect": "a vacancy of Ta", "symbol": "v_Ta", "method": "Plane-wave PAW DFT, in a supercell of 128 sites with 6×6×6 k-points, Methfessel–Paxton smearing of 0.2 eV and the defect's own symmetry, at 0 K and without vibrations, dispersion or spin–orbit coupling. It started on that site and was rattled and relaxed, and no other site was searched. PBEsol relaxed the atoms to 0.005 eV/Å without strain, and to 0.01 at each strain of the series. r²SCAN and RPBE each moved the atoms again, without strain. Each method has its own lattice and elastic constants, and its cutoff's middle is 390 eV in PBEsol, 450 eV in r²SCAN and 390 eV in RPBE. Each relaxed cell was searched for lower electronic states of that symmetry. A strained one starts from the unstrained structure and magnetic order, so another form may come lower under strain. Dipoles come from the stress less the perfect supercell's, averaged over the defect's own symmetry.", "known_error": "On about 4×4×4 k-points the main method (PBEsol, or RPBE in Fe, Co and Ni) missed 63 measured volumes of solutes and vacancies in elemental metals by just over 25% of their mean size on average, with every clear sign right, which narrowly fails a mark that was set beforehand. It was worst in iron and for both vacancies that were checked, whose contractions came out about twice the measured ones. No compound was checked. The series' departures from straight lines depend on the k-mesh, and are unsure.", "definitions": "Strain and stress are positive in tension. The conventional cell's a lies along x and its b in the plane of x and y, and tensors are listed as xx, yy, zz, yz, xz and xy. The elastic dipole is minus the formation energy's slope in the strain, with the atoms' chemical potentials fixed. The relaxation volume is that energy's slope in the pressure, where 1 Å³ is 6.24 meV/GPa. It's the crystal's change of volume at a fixed number of sites. An atom's listed neighbours are only its nearest, and may leave out bonds that are over about a tenth longer. So these volumes and the series leave out the new site that a vacancy's atom may take elsewhere, which its formation volume and enthalpy would include. Under biaxial strain the crystal is a film on the named plane with a free face, and under uniaxial stress a bar along the named direction with free sides, both by linear elasticity.", "notes": [], "host_crystal": {"space_group": "Im-3m", "a_b_c_Å": {"PBEsol": [3.281, 3.281, 3.281], "r²SCAN": [3.304, 3.304, 3.304], "RPBE": [3.339, 3.339, 3.339]}, "volume_per_atom_Å3": {"PBEsol": 17.65, "r²SCAN": 18.04, "RPBE": 18.61}, "bulk_modulus_GPa": {"PBEsol": 206, "r²SCAN": 201, "RPBE": 186}, "elastic_constants_in_PBEsol_GPa": {"C11": 286, "C12": 166, "C44": 77}}, "structure_in_PBEsol": {"point_group_within_0.04_Å": "m-3m", "in_words": "A site of Ta, which in the perfect crystal has 8 neighbours at a mean 2.84 Å, is empty, with 8 Ta at 2.69 Å from its middle.", "nearest_atoms_Å": ["Ta 1.55 1.55 -1.55", "Ta -1.55 -1.55 1.55", "Ta -1.55 -1.55 -1.55", "Ta -1.55 1.55 -1.55", "Ta 1.55 1.55 1.55", "Ta 1.55 -1.55 -1.55", "Ta 1.55 -1.55 1.55", "Ta -1.55 1.55 1.55"]}, "elastic_dipole_eV": {"PBEsol": [-10.1, -10.1, -10.1, 0.0, 0.0, 0.0], "r²SCAN": [-10.2, -10.2, -10.2, 0.0, 0.0, 0.0], "RPBE": [-9.5, -9.5, -9.5, 0.0, 0.0, 0.0]}, "relaxation_volume_Å3": {"PBEsol": -7.8, "r²SCAN": -8.2, "RPBE": -8.2}, "slopes_of_the_formation_energy": {"meV_per_%_of_biaxial_strain": {"(1 1 0)": {"PBEsol": 97, "r²SCAN": 99, "RPBE": 94}}, "meV_per_%_of_strain_under_uniaxial_stress": {"[1 0 0]": {"PBEsol": 27, "r²SCAN": 26, "RPBE": 23}}}, "agreement_of_the_methods": "Each of the defect's volumes and slopes has 3 methods. Of the 3 that aren't close to zero, they agree on every sign, and their range is a median 5% of the largest size.", "series_in_PBEsol": {"hydrostatic_pressure": {"volume_change_%": [-1.5, 0.0, 1.5], "pressure_GPa": [3.18, 0.0, -3.0], "defect": {"change_in_formation_energy_meV": [-157, 0, 144], "mean_distance_from_an_empty_site_of_Ta_to_its_neighbours_Å": [2.671, 2.687, 2.707]}}, "biaxial_strain_on_(1 1 0)": {"strain_%": [-2.0, -1.0, 0.0, 1.0, 2.0], "stress_GPa": [-6.45, -3.11, 0.0, 2.81, 5.25], "volume_change_per_unit_strain": 0.96, "defect": {"change_in_formation_energy_meV": [-293, -122, 0, 71, 92], "mean_distance_from_an_empty_site_of_Ta_to_its_neighbours_Å": [2.661, 2.675, 2.687, 2.699, 2.71]}}, "uniaxial_stress_along_[1 0 0]": {"strain_%": [-1.0, 0.0, 1.0], "stress_GPa": [-1.66, 0.0, 1.61], "volume_change_per_unit_strain": 0.26, "defect": {"change_in_formation_energy_meV": [-31, 0, 22], "mean_distance_from_an_empty_site_of_Ta_to_its_neighbours_Å": [2.684, 2.687, 2.691]}}}, "run_times": ["PBEsol relaxation, in the DFT code (127 atoms): 66 s on 32 vCPUs (AMD EPYC).", "PBEsol relaxation and search for lower states of the perfect supercell, in the DFT code (128 atoms): 123 s on 32 vCPUs (AMD EPYC).", "PBEsol relaxation and search for lower states, in the DFT code (127 atoms): 470 s on 32 vCPUs (AMD EPYC).", "PBEsol relaxations and searches for lower states under strain of the perfect supercell, in the DFT code, 3 runs (128 atoms): 315 to 1,614 s each on 32 vCPUs (AMD EPYC).", "PBEsol relaxations and searches for lower states under strain, in the DFT code, 3 runs (127 atoms): 995 to 2,472 s each on 32 vCPUs (AMD EPYC).", "r²SCAN relaxation and search for lower states of the perfect supercell, in the DFT code (128 atoms): 304 s on 32 vCPUs (AMD EPYC).", "r²SCAN relaxation and search for lower states, in the DFT code (127 atoms): 844 s on 32 vCPUs (AMD EPYC).", "RPBE relaxation and search for lower states of the perfect supercell, in the DFT code (128 atoms): 116 s on 32 vCPUs (AMD EPYC).", "RPBE relaxation and search for lower states, in the DFT code (127 atoms): 460 s on 32 vCPUs (AMD EPYC)."]}